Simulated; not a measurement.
{"formula": "K2BaZn2Se4", "space_group": "C2/m", "property": "band gap", "method": {"name": "HSE06, without phonons or spin–orbit coupling, but for the values that name the coupling", "program": "dft", "known_error": "In our tests on 150 semiconductors to which it gave 1 to 4 eV, HSE06 missed the measured gap by 0.3 eV on average, and was up to about 1 eV too narrow in ionic ones."}, "notes": ["Coordinates of k are in the reciprocal axes of the conventional cell."], "values": {"band_gap_eV": 2.53, "gap_type": "indirect", "valence_top_at": "zone-boundary point k = (1, 0, −0.5)", "conduction_bottom_at": "Γ", "least_direct_gap_eV": 2.63, "least_direct_gap_at": "Γ", "band_gap_with_spin_orbit_eV": 2.52}, "structure": {"cell": {"a": 16.934, "b": 4.219, "c": 8.707, "beta": 118.37}, "sites": [["K", "4i", 0.1173, 0, 0.5771], ["Ba", "2a", 0, 0, 0], ["Zn", "4i", 0.3284, 0, 0.0354], ["Se", "4i", 0.2193, 0, 0.1564], ["Se", "4i", 0.4817, 0, 0.2582]], "relaxed_in": "r²SCAN+rVV10", "starting_structure": "a calculated one from the Alexandria database"}, "ground_state": {"method": "r²SCAN+rVV10", "program": "dft", "energy_above_hull_meV_per_atom": 49, "band_gap_eV": 1.96, "magnetic_order": "none"}, "notes_on_the_results": {"notes": ["The gap with spin–orbit coupling is HSE06's, less the 0.01 eV that the coupling takes from the gap in r²SCAN on this structure."]}, "run_times": {"this_property": ["HSE06 single point with band energies (9 atoms, 48 k-points, bands at 5 k-points): 12 s on 16 vCPUs (AMD EPYC).", "r²SCAN single point, 2 runs (9 atoms): 10 s (40 k-points) and 14 s (144 k-points) on 4 vCPUs (Intel Xeon).", "r²SCAN single point with band energies (9 atoms, 40 k-points, bands at 86 k-points): 11 s on 16 vCPUs (Intel Xeon).", "r²SCAN single point with band energies, 2 runs (9 atoms, 40 k-points): 8 s (bands at 11 k-points) and 12 s (bands at 21 k-points) on 4 vCPUs (Intel Xeon).", "r²SCAN+SOC single point with band energies (9 atoms, 40 k-points, with a search for the band edges over many further k-points): 7 s on 16 vCPUs (AMD EPYC).", "Together these used 11 vCPU-minutes.", "Of these, the runs added for a study of the band edges with spin–orbit coupling (methods run: r²SCAN, r²SCAN+SOC) used 7.7 vCPU-minutes.", "A calculation may also rest on runs that weren't added for it."]}}